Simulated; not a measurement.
{"formula": "YMn4Ga4Al4", "space_group": "I4/mmm", "property": "orbital make-up of the electronic states", "method": {"name": "r²SCAN, with Löwdin's projections of the states", "program": "our DFT code", "known_error": "In our tests on 61 crystals, our DFT code and VASP agreed within 0.05 eV on a centre and 1 point on a share nine times in ten, but another choice of orbitals often changes a share by 10 to 60% of itself, and typically moves a centre by 0.1 eV, or by 0.3 for an early metal's d and 0.7 for a metal's p."}, "notes": ["Our DFT code projects the states on free atoms' orbitals, made orthogonal by Löwdin's method, and our own script averages over energy, so counts and shares are approximate.", "A shell's centre is the mean energy of the middle 80% of its filled states, over all its element's atoms, and its marks are the means around their 10% and 90% points. Its count includes its share of the bonds, so a formally empty shell has one too.", "Energies are from the Fermi level, and states are counted down to −12 eV, or −17 for Y 4d, Ga 4s, Ga 4p and Al 3p. A shell may have gaps between its marks, so its centre is a mean and needn't be a level. Weight in a distant band can pull a mark far out, and the centre too.", "Densities of states are of both spins, and are converged to about 5%, except beside narrow peaks and in dips. Those at the Fermi level are averaged over about 0.1 eV, so beside a steep edge they take in its tail.", "The rest of the states lies in shells that aren't named, such as most elements' outer s, or in no orbital, as between the atoms. Most metals' empty p shells aren't projected on, so their neighbours' counts and shares take in part of that weight.", "The d shell of Y is wide enough to take in part of the neighbours' states, so its weight in the filled states and at the Fermi level can be too high.", "The remaining notes are on the crystal's structure and ground state.", "r²SCAN can give a metal moments that are too large, or that the real one lacks, and can choose the wrong order."], "structure": {"cell": {"a": 8.758, "c": 5.28}, "sites": [["Y", "2a", 0, 0, 0], ["Mn", "8f", 0.25, 0.25, 0.25], ["Ga", "8i", 0.3374, 0, 0], ["Al", "8j", 0.2718, 0.5, 0]], "relaxed_in": "r²SCAN", "starting_structure": "a calculated one, made by putting other elements into a structure from the Materials Project or the Crystallography Open Database and relaxing it with the learned potential PET-OMat"}, "values": {"filled_shells": {"Y 4d": {"electrons_per_atom": 2.3, "centre_eV": -2.49, "lower_mark_eV": -6.6, "upper_mark_eV": -0.4}, "Mn 3d": {"electrons_per_atom": 5.8, "centre_eV": -2.39, "lower_mark_eV": -4.3, "upper_mark_eV": -0.7}, "Ga 4s": {"electrons_per_atom": 1.1, "centre_eV": -6.65, "lower_mark_eV": -9.9, "upper_mark_eV": -2.5}, "Ga 4p": {"electrons_per_atom": 2.3, "centre_eV": -3.53, "lower_mark_eV": -8.1, "upper_mark_eV": -0.8}, "Al 3p": {"electrons_per_atom": 2.3, "centre_eV": -3.86, "lower_mark_eV": -8.0, "upper_mark_eV": -1.0}}, "states_at_the_fermi_level_per_eV_per_atom": 0.46, "mean_states_per_eV_per_atom_in_ranges_from_the_fermi_level": {"−1.5 to 0 eV": 0.56, "−0.3 to 0 eV": 0.42, "0 to 0.3 eV": 0.56, "0 to 1.5 eV": 0.5}, "shares_at_the_fermi_level_percent": {"Mn 3d": 57, "Ga 4p": 15, "Al 3p": 11, "Y 4d": 8, "Ga 4s": 2, "the rest": 7}, "states_at_the_fermi_level_per_eV_per_atom_of_its_element": {"Y 4d": 0.46, "Mn 3d": 0.86, "Ga 4s": 0.037, "Ga 4p": 0.22, "Al 3p": 0.16}}, "ground_state": {"method": "r²SCAN", "program": "our DFT code", "energy_above_hull_meV_per_atom": 53, "magnetic_order": "ferromagnetic"}, "notes_on_the_results": {"notes": ["Within 1.5 eV of the Fermi level the density of states, per eV and atom and averaged over about 0.1 eV, is highest (0.69) at the lower end of that range. Within 1.5 eV of the Fermi level it is lowest (0.37) at +0.50 eV."]}, "run_times": {"this_property": ["Our DFT code, r²SCAN single point with density of states (13 atoms, 8×8×8 k-mesh, 15×15×15 k-mesh for the density of states, spin-polarised): 66 s on 16 vCPUs (AMD EPYC)."]}}